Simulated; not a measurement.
{"formula": "K2PuI4Br2", "space_group": "C2/m", "property": "refractive index and optical absorption", "method": {"name": "r²SCAN+rVV10 by independent particles, moved to HSE06's gap, without excitons, local fields, phonons or spin–orbit coupling", "program": "dft", "known_error": "We have no test on magnets, and in our tests on 54 other crystals with direct gaps over 1.2 eV, it missed the refractive index measured below the gap by 3% on average."}, "notes": ["Spin–orbit coupling, which is left out, splits a partly filled f shell, and may change the gap and this spectrum markedly.", "The onsets share the error of HSE06's gap. We have no test on such magnets, and in our tests on four magnetic dioxides of actinides HSE06 missed the measured gap by 0.3 eV on average.", "The remaining notes are on the crystal's structure and ground state.", "A partly filled 5f shell has several states in r²SCAN, and a calculation can end in one that is up to 0.1 eV per atom above the lowest, with another gap and another ranking of the magnetic orders.", "r²SCAN puts the filled 5f levels of plutonium too high and the empty ones too low, so the real gap may be much wider than r²SCAN's, as it was by 1.5 to 2 eV in our tests of three dioxides.", "r²SCAN+rVV10 can choose the wrong magnetic order, or give one to a crystal that really has none."], "caution": "Some of these results are doubtful; see the notes after them.", "structure": {"cell": {"a": 13.598, "b": 8.098, "c": 8.253, "beta": 128.22}, "sites": [["K", "4i", 0.2506, 0, 0.7677], ["Pu", "2a", 0, 0, 0], ["I", "8j", 0.0462, 0.2551, 0.3015], ["Br", "4i", 0.2472, 0, 0.1612]], "relaxed_in": "r²SCAN+rVV10", "starting_structure": "a calculated one from the Alexandria database"}, "values": {"refractive_index_at_long_wavelengths": 2.06, "electronic_permittivity": 4.25, "refractive_index_at_589_nm": 2.24, "refractive_index_at_589_nm_by_polarisation": {"at 51° from c": 1.99, "at 13° from a": 2.2, "along b": 2.5}, "birefringence_at_long_wavelengths": 0.127, "birefringence_at_589_nm": 0.512, "abbe_number": null, "onset_of_direct_absorption_at_1_per_μm_eV": 1.7, "onset_above_band_gap_eV": 0.25, "onset_of_direct_absorption_at_10_per_μm_eV": 2.32, "direct_absorption_at_589_nm_per_μm": 7.6, "efficiency_of_an_ideal_solar_cell_0.5_μm_thick_by_direct_absorption_percent": 23.9}, "ground_state": {"method": "r²SCAN+rVV10", "program": "dft", "energy_above_hull_meV_per_atom": 47, "magnetic_order": "antiferromagnetic"}, "notes_on_the_results": {"notes": ["Every transition is moved up by 0.78 eV, which makes the least direct gap 1.50 eV, as in HSE06. The band gap in HSE06 is 1.45 eV, and without phonons nothing is absorbed between the two.", "The transition across r²SCAN+rVV10's least direct gap is forbidden or nearly so: its Kane energy 2|p|²/m is under 0.01 eV. No transition at that point up to 3.0 eV higher has a mean Kane energy of 1 eV.", "Some polarisation reaches 1 per μm at 1.68 eV, and at 1.88 eV all of them do, a spread of 0.19 eV. The first polarisation lies at 39° from a and the last at 42° from b, 90° apart.", "Up to 9 eV, the mean ε₂, smoothed by 0.1 eV, has peaks of 2.2 at 2.4 eV, 1.4 at 3.6 eV, 3.0 at 5.1 eV and 5.9 at 8.4 eV.", "Light of 589 nm lies above the direct gap, so the index there is the real part of a complex one, which we haven't tested and which can change fast with the wavelength. The mean index doesn't rise from 656 nm to 486, where it is 2.34 and 1.88, so it has no Abbe number.", "Sunlight (AM1.5G) offers 30.8 mA/cm² above the band gap of 1.45 eV, of which a film 500 nm thick on a mirror, with no reflection at its front, absorbs 22.7. With only the radiative loss of a perfect absorber with that gap, a film's efficiency would be 23.9%. That is as uncertain as the absorption near the edge.", "The shift exceeds the gap that it corrects, so the strength of the absorption near the edge is uncertain. Where that absorption is strong, the index is uncertain too, even at long wavelengths. In a magnet one shift for all transitions is crude, and those within an ion's own shell, which colour many such crystals, are missing. With Pu, spin–orbit coupling could lower the edge by anything from almost nothing to about 1.2 eV, and no value from this spectrum is corrected for that. If p, d or f levels of Pu and I form a band edge, spin–orbit coupling mixes them, which can brighten a weak or forbidden transition, though not one that parity forbids, and can shrink the spread between polarisations. r²SCAN+rVV10 misplaces the f levels of Pu, so the transitions from or to them are unreliable.", "The remaining notes are on the crystal's structure and ground state.", "The ground state's moments on plutonium are the spins alone, without the orbital moments that spin–orbit coupling brings. The real moments on plutonium, and their order, may be quite different, or they may vanish."]}, "run_times": {"this_property": ["HSE06 single point with band energies, 2 runs (18 atoms, 12 k-points, bands at 10 k-points, spin-polarised): 33 to 52 min each on 32 vCPUs (Intel Xeon).", "PBEsol+U single point, 2 runs (18 atoms, 4 k-points, spin-polarised): 36 s to 6.2 min each on 4 vCPUs (Intel Xeon).", "PBEsol+U search for the lowest filling of the orbitals (18 atoms, 4 k-points, spin-polarised, light settings): 5.3 min on 4 vCPUs (Intel Xeon).", "r²SCAN+rVV10 single point with independent-particle optics, 2 runs (18 atoms, 64 k-points, spin-polarised): 4.2 min (1 k-point for the optics, 56 empty bands) and 88 min (143 empty bands, k·p interpolation between the k-points) on 16 vCPUs (Intel Xeon).", "Together these used 71 vCPU-hours."]}}